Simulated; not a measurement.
{"formula": "VO2", "space_group": "P4_2/mnm", "property": "refractive index and optical absorption", "method": {"name": "r²SCAN+U by independent particles, moved to HSE06's gap, without excitons, local fields, phonons or spin–orbit coupling", "program": "dft", "known_error": "We have no test on magnets, and in our tests on 54 other crystals with direct gaps over 1.2 eV, it missed the refractive index measured below the gap by 3% on average."}, "notes": ["HSE06 can hold up moments and open a false gap in a compound that is really a metal, as many with one d electron or a mixed valence are.", "The onsets share the error of HSE06's gap. In our tests on seven magnetic oxides of Ti or V, HSE06's gap was 0.9 to 2.2 eV wider than the measured one.", "Coordinates of k are in the reciprocal axes of the conventional cell.", "The remaining notes are on the crystal's structure and ground state.", "A measured crystal that otherwise matches it is reported with a distortion to a lower symmetry, which the calculated one lacks.", "r²SCAN+U can choose the wrong magnetic order, or give one to a crystal that really has none.", "A U can give moments to a compound with one d electron that really has none, as it does the metal SrVO₃, and VO₂, whose ions really pair."], "caution": "Some of these results are doubtful; see the notes after them.", "structure": {"cell": {"a": 4.44, "c": 2.991}, "sites": [["V", "2a", 0, 0, 0], ["O", "4f", 0.2982, 0.2982, 0]], "relaxed_in": "r²SCAN+U (U = 1 eV on V)", "starting_structure": "a calculated one from the Materials Project"}, "values": {"refractive_index_at_long_wavelengths": 2.75, "electronic_permittivity": 7.58, "refractive_index_at_589_nm": 3.3, "refractive_index_at_589_nm_by_polarisation": {"across c": 3.44, "along c": 2.99}, "birefringence_at_long_wavelengths": 0.153, "birefringence_at_589_nm": 0.445, "abbe_number": null, "onset_of_direct_absorption_at_1_per_μm_eV": 2.1, "onset_above_band_gap_eV": 0.23, "onset_of_direct_absorption_at_10_per_μm_eV": 2.25, "direct_absorption_at_589_nm_per_μm": 1.2, "efficiency_of_an_ideal_solar_cell_0.5_μm_thick_by_direct_absorption_percent": 17.8}, "measured": ["Measured: electronic permittivity 9 (rutile, along c, 353 K, metallic phase, free-carrier contribution excluded, infrared lattice modes).", "Measured on VO2 (rutile, P42/mnm): refractive index 1.332 (film, at 1500 nm, 338 K, metallic phase, CVD at 550 °C, 0.6 L/min O2, transmittance and reflectance fit).", "Measured on VO2 (tetragonal rutile-like, P42/mnm): refractive index 2 (film, at 633 nm, metallic phase, above 340 K transition).", "Measured on VO2 (P42/mnm): refractive index 2.16 (film, at 1540 nm, metallic state, above the transition near 61 C, spectroscopic ellipsometry).", "Measured on VO2 (P42/mnm): refractive index 1.57 (film, at 1000 nm, 341 K, metallic state, at transition).", "Measured on VO2 (rutile, P42/mnm): refractive index 1.627 (film, at 1500 nm, 338 K, metallic phase, CVD at 525 °C, 0.2 L/min O2, transmittance and reflectance fit)."], "ground_state": {"method": "r²SCAN+U", "program": "dft", "energy_above_hull_meV_per_atom": 0, "magnetic_order": "ferromagnetic"}, "notes_on_the_results": {"notes": ["Every transition is moved up by 1.43 eV, which makes the least direct gap 2.10 eV, as in HSE06. The band gap in HSE06 is 1.87 eV, and without phonons nothing is absorbed between the two.", "The transition across r²SCAN+U's least direct gap, at a point near k = (0.2, 0.2, 0.26), is weak: its Kane energy 2|p|²/m is 0.05 eV, as a mean over polarisations (0.07 across c and 0.00 along c). The first transition at that point whose mean Kane energy is 1 eV or more lies 2.91 eV higher.", "The polarisations' onsets lie close together: their spread, from where one reaches 1 per μm to where all do, is 0.07 eV.", "Up to 9 eV, the mean ε₂, smoothed, has peaks of 4.2 at 3.0 eV, 8.5 at 3.7 eV and 11 at 4.8 eV.", "Light of 589 nm lies above the direct gap, so the index there is the real part of a complex one, which we haven't tested and which can change fast with the wavelength. The mean index rises by 0.0787 from 656 to 486 nm, for an Abbe number of 29.3, which doesn't count, since the crystal absorbs at or near those wavelengths.", "Sunlight (AM1.5G) offers 17.7 mA/cm² above the band gap of 1.87 eV, of which a film 500 nm thick on a mirror, with no reflection at its front, absorbs 12.4. With only the radiative loss of a perfect absorber with that gap, a film's efficiency would be 17.8%. That is as uncertain as the absorption near the edge.", "The shift exceeds the gap that it corrects, so the strength of the absorption near the edge is uncertain. Where that absorption is strong, the index is uncertain too, even at long wavelengths. In a magnet one shift for all transitions is crude, and those within an ion's own shell, which colour many such crystals, are missing."]}, "run_times": {"this_property": ["HSE06 single point with band energies (6 atoms, 175 k-points, bands at 4 k-points, spin-polarised): 32 s on 16 vCPUs (AMD EPYC).", "r²SCAN+U single point with independent-particle optics, 2 runs (6 atoms, 1,024 k-points, spin-polarised): 36 s (1 k-point for the optics, 19 empty bands) and 5.3 min (26 empty bands) on 4 vCPUs (Intel Xeon).", "Together these used 32 vCPU-minutes."]}}